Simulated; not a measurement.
{"formula": "MnSbPoO6", "space_group": "Cc", "property": "refractive index and optical absorption", "method": {"name": "r²SCAN+U by independent particles, moved to HSE06's gap, without excitons, local fields, phonons or spin–orbit coupling", "program": "dft", "known_error": "We have no test on magnets, and in our tests on 54 other crystals with direct gaps over 1.2 eV, it missed the refractive index measured below the gap by 3% on average."}, "notes": ["In a magnet one shift for all transitions is crude, and those within an ion's own shell, which colour many such crystals, are missing. If p, d or f levels of Sb and Po form a band edge, spin–orbit coupling mixes them, which can brighten a weak or forbidden transition, though not one that parity forbids.", "Spin–orbit coupling, which is left out, narrows the band gap by an estimated 0.21 eV, and may move the onsets by as much.", "The onsets share the error of HSE06's gap. In our tests on 44 magnetic insulators of 3d metals, HSE06 missed the measured gap, mostly an edge of absorption, by 0.7 eV on average, and was usually too wide.", "Coordinates of k are in the reciprocal axes of the conventional cell.", "The remaining notes are on the crystal's structure and ground state.", "Nearly all the compounds of Po from which the hull is built are copies of like elements' compounds, so a missing competing phase is likelier than usual.", "Without spin–orbit coupling, the gap in r²SCAN+U of a compound of Pb, Bi or Po can be far wider than the real one, as it is in PbTe and Bi₂Te₃.", "With spin–orbit coupling a gap in r²SCAN+U is usually too narrow, so it needn't be nearer the real one than the gap without.", "r²SCAN+U can choose the wrong magnetic order, or give one to a crystal that really has none.", "With a U, an order of the d orbitals can distort a crystal far more than it really does."], "values": {"refractive_index_at_long_wavelengths": 2.26, "electronic_permittivity": 5.11, "refractive_index_at_589_nm": 2.39, "refractive_index_at_589_nm_by_polarisation": {"along c": 2.34, "along a": 2.39, "along b": 2.42}, "birefringence_at_long_wavelengths": 0.057, "birefringence_at_589_nm": 0.081, "abbe_number": null, "onset_of_direct_absorption_at_1_per_μm_eV": 2.7, "onset_above_band_gap_eV": 0.14, "onset_of_direct_absorption_at_10_per_μm_eV": 2.86, "direct_absorption_at_589_nm_per_μm": 0, "efficiency_of_an_ideal_solar_cell_0.5_μm_thick_by_direct_absorption_percent": 7.3}, "structure": {"cell": {"a": 5.169, "b": 9.152, "c": 9.561, "beta": 91.11}, "sites": [["Mn", "4a", 0, 0.1642, 0], ["Sb", "4a", 0.0003, 0.1666, 0.5002], ["Po", "4a", 0.483, 0.0038, 0.2502], ["O", "4a", 0.1479, 0.0134, 0.3757], ["O", "4a", 0.1709, 0.3126, 0.8926], ["O", "4a", 0.1756, 0.321, 0.3927], ["O", "4a", 0.311, 0.1671, 0.6237], ["O", "4a", 0.3209, 0.1785, 0.1143], ["O", "4a", 0.3614, 0.4973, 0.6025]], "relaxed_in": "r²SCAN+U (U = 1.7 eV on Mn)", "starting_structure": "a guess, made by putting other elements into another crystal's structure, with its cell estimated from like compounds, by learned potentials and a fit to DFT's volumes"}, "ground_state": {"method": "r²SCAN+U", "program": "dft", "energy_above_hull_meV_per_atom": 25, "magnetic_order": "ferromagnetic"}, "notes_on_the_results": {"notes": ["Every transition is moved up by 1.30 eV, which makes the least direct gap 2.70 eV, as in HSE06. The band gap in HSE06 is 2.56 eV, and without phonons nothing is absorbed between the two.", "The transition across r²SCAN+U's least direct gap, at a point near k = (0.26, 0.56, −0.39), is weak: its Kane energy 2|p|²/m is 0.06 eV, as a mean over polarisations. No transition at that point up to 3.0 eV higher has a mean Kane energy of 1 eV.", "The polarisations' onsets lie close together: their spread, from where one reaches 1 per μm to where all do, is 0.04 eV.", "Up to 10 eV, the mean ε₂, smoothed by 0.1 eV, has peaks of 2.7 at 3.0 eV and 6.7 at 6.2 eV.", "The mean index rises by 0.1635 from 656 to 486 nm, for an Abbe number of 8.5, which doesn't count, since the crystal absorbs at or near those wavelengths.", "Sunlight (AM1.5G) offers 5.5 mA/cm² above the band gap of 2.56 eV, of which a film 500 nm thick on a mirror, with no reflection at its front, absorbs 3.5 by direct transitions. With only the radiative loss of a perfect absorber with that gap, a film's efficiency would be 7.3%.", "The remaining notes are on the crystal's structure and ground state.", "The crystal's relaxation began in space group P-31c with 18 atoms in the primitive cell, and didn't keep that symmetry."]}, "run_times": {"this_property": ["HSE06 single point with band energies (18 atoms, 32 k-points, bands at 6 k-points, spin-polarised): 2.2 min on 16 vCPUs (Intel Xeon).", "r²SCAN+U single point with independent-particle optics, 2 runs (18 atoms, 160 k-points, spin-polarised): 83 s (1 k-point for the optics, 33 empty bands) and 17 min (61 empty bands, k·p interpolation between the k-points) on 16 vCPUs (Intel Xeon).", "Together these used 5.5 vCPU-hours."]}}